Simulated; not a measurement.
{"formula": "TiTaC2", "space_group": "P4/mmm", "property": "Raman spectrum", "method": {"name": "harmonic modes at Γ, from force constants by perturbation theory in r²SCAN", "program": "The DFT code, with our own scripts for the modes and their symmetries", "known_error": "In our tests on 8 metals, half of 23 measured Raman lines were met within 2.1%, but three were 13 to 15% off."}, "notes": ["The k-points can move a metal's low modes far: in our tests a denser mesh raised one by half in one metal, and made a large imaginary one real in another.", "The values leave out spin–orbit coupling."], "structure": {"cell": {"a": 3.115, "c": 4.391}, "sites": [["Ti", "1a", 0, 0, 0], ["Ta", "1d", 0.5, 0.5, 0.5], ["C", "1b", 0, 0, 0.5], ["C", "1c", 0.5, 0.5, 0]], "relaxed_in": "r²SCAN", "starting_structure": "an ordered model of a disordered alloy, made by putting other elements into a structure from the Materials Project or the Crystallography Open Database and relaxing it with the learned potential PET-OMat"}, "values": {"lines_allowed_by_symmetry": 0, "strongest_line_cm-1": null, "strongest_line_percent_of_area": null, "strongest_line_efficiency_1e-9_per_cm_per_sr": 0, "total_efficiency_1e-9_per_cm_per_sr": 0, "lines": [], "optical_modes_by_where_symmetry_allows_them": {"infrared": "3A2u + 3Eu"}}, "ground_state": {"method": "r²SCAN", "program": "dft", "energy_above_hull_meV_per_atom": 0, "magnetic_order": "none"}, "notes_on_the_results": {"notes": ["There is no first-order Raman line. Weaker scattering by pairs of phonons isn't calculated.", "A separate calculation of its harmonic spectrum, by frozen waves, found no imaginary mode at its own wavevectors."]}, "run_times": {"this_property": ["r²SCAN DFPT Γ-point phonons with their ground state (4 atoms, 4,500 k-points): 2.4 min on 16 vCPUs (AMD EPYC)."]}}